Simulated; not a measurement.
{"formula": "AgTiO(PO4)", "space_group": "C2/c", "property": "orbital make-up of the electronic states", "method": {"name": "r²SCAN, with Löwdin's projections of the states", "program": "our DFT code", "known_error": "In our tests on 61 crystals, our DFT code and VASP agreed within 0.05 eV on a centre and 1 point on a share nine times in ten, but another choice of orbitals often changes a share by 10 to 60% of itself, and typically moves a centre by 0.1 eV, or by 0.3 for an early metal's d and 0.7 for a metal's p."}, "notes": ["Our DFT code projects the states on free atoms' orbitals, made orthogonal by Löwdin's method, and our own script averages over energy, so counts and shares are approximate.", "A shell's centre is the mean energy of the middle 80% of its filled states, over all its element's atoms, and its marks are the means around their 10% and 90% points. Its count includes its share of the bonds, so a formally empty shell has one too.", "What a shell has below the lowest energy that is counted, as in the 2s bands of N, O and F, is left out, so its count can be short.", "Energies are from the valence-band top, and states are counted down to −12 eV. A shell may have gaps between its marks, so its centre is a mean and needn't be a level. Weight in a distant band can pull a mark far out, and the centre too.", "The shares of the highest filled and the lowest empty state are means over any states that are degenerate with them. Those within 0.3 eV can differ, since a flatter band nearby can outweigh that state.", "The rest of the states lies in shells that aren't named, such as most elements' outer s, or in no orbital, as between the atoms. Most metals' empty p shells aren't projected on, so their neighbours' counts and shares take in part of that weight.", "The remaining notes are on the crystal's structure and ground state.", "r²SCAN puts Cu's and Ag's filled d levels too high, so such a compound's gap is typically 0.8 to 1.5 eV too narrow, and can close."], "values": {"filled_shells": {"Ag 4d": {"electrons_per_atom": 9.9, "centre_eV": -1.19, "lower_mark_eV": -3.2, "upper_mark_eV": -0.3}, "Ti 3d": {"electrons_per_atom": 1.9, "centre_eV": -4.46, "lower_mark_eV": -7.4, "upper_mark_eV": -1.6}, "P 3p": {"electrons_per_atom": 1.0, "centre_eV": -6.54, "lower_mark_eV": -7.3, "upper_mark_eV": -3.5}, "O 2p": {"electrons_per_atom": 5.0, "centre_eV": -4.03, "lower_mark_eV": -7.3, "upper_mark_eV": -1.5}}, "shares_within_0.3_eV_of_the_valence_band_top_percent": {"Ag 4d": 63, "O 2p": 31, "Ti 3d": 4, "the rest": 3}, "shares_within_0.3_eV_of_the_conduction_band_bottom_percent": {"Ti 3d": 88, "O 2p": 7, "P 3p": 1, "Ag 4d": 1, "the rest": 2}, "shares_of_the_highest_filled_state_percent": {"Ag 4d": 61, "O 2p": 36, "the rest": 2}, "shares_of_the_lowest_empty_state_percent": {"Ti 3d": 92, "O 2p": 4, "P 3p": 2, "the rest": 2}}, "structure": {"cell": {"a": 6.736, "b": 8.623, "c": 7.138, "beta": 115.73}, "sites": [["Ag", "4e", 0, 0.3269, 0.25], ["Ti", "4a", 0, 0, 0], ["P", "4e", 0, 0.6813, 0.25], ["O", "4e", 0, 0.0626, 0.25], ["O", "8f", 0.0853, 0.2158, 0.6233], ["O", "8f", 0.1859, 0.4256, 0.8972]], "relaxed_in": "r²SCAN", "starting_structure": "a calculated one from the Alexandria database"}, "ground_state": {"method": "r²SCAN", "program": "our DFT code", "energy_above_hull_meV_per_atom": 27, "magnetic_order": "none"}, "notes_on_the_results": {"notes": ["The remaining notes are on the crystal's structure and ground state.", "Another structure of this formula, one from the Materials Project in space group Pna2_1, lies 10 meV per atom below the crystal."]}, "run_times": {"this_property": ["Our DFT code, r²SCAN single point with density of states (16 atoms, 100 k-points, 1,089-point k-mesh for the density of states): 25 s on 16 vCPUs (AMD EPYC)."]}}